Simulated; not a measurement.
{"formula": "Sr(VO)2(AsO4)2", "space_group": "P2_12_12_1", "property": "orbital make-up of the electronic states", "method": {"name": "r²SCAN+U (U = 1 eV on V), with Löwdin's projections of the states", "program": "our DFT code", "known_error": "In our tests on eleven compounds of Cr to Ni, VASP's U, which acts on other orbitals than our DFT code's, gave the d states 1 to 9 points more of the valence edge, in one made the lowest empty state another band's, and moved the d states' centre up by up to 0.4 eV and the anion's p down by up to 0.6 in the five where those were compared, while another choice of orbitals often changes a share by 10 to 60% of itself."}, "notes": ["Our DFT code projects the states on free atoms' orbitals, made orthogonal by Löwdin's method, and our own script averages over energy, so counts and shares are approximate.", "A shell's centre is the mean energy of the middle 80% of its filled states, over all its element's atoms, and its marks are the means around their 10% and 90% points. Its count includes its share of the bonds, so a formally empty shell has one too.", "What a shell has below the lowest energy that is counted, as in the 2s bands of N, O and F, is left out, so its count can be short.", "Energies are from the valence-band top, and states are counted down to −12 eV, or −17 for As 4s. A shell may have gaps between its marks, so its centre is a mean and needn't be a level. Weight in a distant band can pull a mark far out, and the centre too.", "The U lowers the filled states of the shell that it acts on and raises the empty ones, so these figures depend on its size.", "The shares of the highest filled and the lowest empty state are means over any states that are degenerate with them. Those within 0.3 eV can differ, since a flatter band nearby can outweigh that state.", "The rest of the states lies in shells that aren't named, such as most elements' outer s, or in no orbital, as between the atoms. Most metals' empty p shells aren't projected on, so their neighbours' counts and shares take in part of that weight.", "The empty d shell of Sr is projected on for the shares, and not for the counts.", "The d shell of Sr is wide enough to take in part of the neighbours' states, so its weight in the filled states can be too high.", "The remaining notes are on the crystal's structure and ground state.", "r²SCAN+U can choose the wrong magnetic order, or give one to a crystal that really has none.", "A U can give moments to a compound with one d electron that really has none, as it does the metal SrVO₃, and VO₂, whose ions really pair."], "caution": "The crystal's structure or ground state is in some doubt; see the notes after the results.", "structure": {"cell": {"a": 4.909, "b": 12.552, "c": 12.735}, "sites": [["Sr", "4a", 0.2424, 0.0056, 0.2674], ["V", "4a", 0.004, 0.8473, 0.0066], ["V", "4a", 0.2241, 0.2427, 0.0971], ["As", "4a", 0.0447, 0.4675, 0.9983], ["As", "4a", 0.2371, 0.2619, 0.7193], ["O", "4a", 0.0197, 0.1868, 0.223], ["O", "4a", 0.0216, 0.2018, 0.8029], ["O", "4a", 0.0186, 0.7132, 0.4892], ["O", "4a", 0.095, 0.3943, 0.1096], ["O", "4a", 0.0912, 0.8988, 0.6042], ["O", "4a", 0.1032, 0.3653, 0.6506], ["O", "4a", 0.1712, 0.8463, 0.1465], ["O", "4a", 0.1701, 0.4802, 0.4475], ["O", "4a", 0.1777, 0.0583, 0.4554], ["O", "4a", 0.2405, 0.7311, 0.968]], "relaxed_in": "r²SCAN+U (U = 1 eV on V)", "starting_structure": "a calculated one from the Materials Project"}, "values": {"filled_shells": {"V 3d": {"electrons_per_atom": 2.9, "centre_eV": -3.27, "lower_mark_eV": -6.1, "upper_mark_eV": -0.1}, "As 4s": {"electrons_per_atom": 0.5, "centre_eV": -9.58, "lower_mark_eV": -9.8, "upper_mark_eV": -8.4}, "As 4p": {"electrons_per_atom": 1.2, "centre_eV": -5.9, "lower_mark_eV": -6.7, "upper_mark_eV": -3.7}, "O 2p": {"electrons_per_atom": 4.9, "centre_eV": -3.61, "lower_mark_eV": -6.6, "upper_mark_eV": -1.8}}, "shares_within_0.3_eV_of_the_valence_band_top_percent": {"V 3d": 75, "O 2p": 21, "As 4p": 1, "As 4s": 1, "the rest": 2}, "shares_within_0.3_eV_of_the_conduction_band_bottom_percent": {"V 3d": 77, "O 2p": 20, "As 4p": 1, "the rest": 2}, "shares_of_the_highest_filled_state_percent": {"V 3d": 73, "O 2p": 23, "As 4p": 1, "As 4s": 1, "the rest": 2}, "shares_of_the_lowest_empty_state_percent": {"V 3d": 78, "O 2p": 19, "As 4p": 1, "the rest": 2}}, "ground_state": {"method": "r²SCAN+U", "program": "our DFT code", "energy_above_hull_meV_per_atom": 0, "magnetic_order": "antiferromagnetic", "kind_of_order_is_decided_in_this_method": false}, "notes_on_the_results": {"notes": ["The remaining notes are on the crystal's structure and ground state.", "The magnetic order is undecided, since the lowest states are too close to rank with confidence.", "The gap depends on the order: in r²SCAN+U and on the same k-points, another state, with a net moment of 2.0 μB per formula unit, has a gap that is 0.07 eV narrower.", "The electrons with a U may settle in several states, and this is the lowest that a search found in this cell."]}, "run_times": {"this_property": ["Our DFT code, r²SCAN+U single point with density of states, 2 runs (60 atoms, 45 k-points, 300-point k-mesh for the density of states, spin-polarised): 20 min each on 16 vCPUs (AMD EPYC).", "Of these, the runs added for the analysis of the shells (methods run: r²SCAN+U) used 5.4 vCPU-hours.", "Of these, the runs added for the analysis of the band edges (methods run: r²SCAN+U) used 5.2 vCPU-hours.", "A calculation may also rest on runs that weren't added for it."]}}